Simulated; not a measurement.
{"formula": "CsPaTe2Cl", "space_group": "P2_1/m", "property": "electric field gradients and quadrupole couplings", "method": {"name": "r²SCAN+rVV10", "program": "dft", "known_error": "In our tests on 74 crystals, none a known magnet or with a U, 83 quadrupole couplings lay typically 10% from the measured ones, but small ones can be far off, and in four salts with nearly degenerate d orbitals Fe's Mössbauer splittings were mostly 1.6 to 3 times too large."}, "notes": ["The gradients are for atoms at rest. Vzz is the tensor's principal value of largest size. A coupling is the size of eQVzz/h, for the isotope's tabulated quadrupole moment Q (Stone, IAEA, INDC(NDS)-0833, 2021). A site's number counts its element's sites in the structure's order.", "Spin–orbit coupling is left out, which can move the gradients at and beside Pa and Te. In our tests it moved some heavy elements' by next to nothing, and Bi's in Bi₂Se₃ by over half.", "The gradients are those of the magnetic state, whose order, uneven filling of the orbitals or slight distortion can give a site a gradient or an asymmetry that the structure's symmetry forbids. Where it makes a site's atoms differ, the largest is given. An NQR line leaves out the hyperfine field of that order, which would split it.", "The remaining notes are on the crystal's structure and ground state.", "Few compounds of Pa have been made, so a missing competing phase is likelier than usual.", "A partly filled 5f shell has several states in r²SCAN, and a calculation can end in one that is up to 0.1 eV per atom above the lowest, with another gap and another ranking of the magnetic orders.", "r²SCAN puts the filled 5f levels of protactinium too high and the empty ones too low, so the real gap may be much wider than r²SCAN's.", "With spin–orbit coupling a gap in r²SCAN+rVV10 is usually too narrow, so it needn't be nearer the real one than the gap without.", "r²SCAN+rVV10 can choose the wrong magnetic order, or give one to a crystal that really has none."], "caution": "Some of these results are doubtful; see the notes after them.", "structure": {"cell": {"a": 9.495, "b": 4.522, "c": 9.856, "beta": 110.02}, "sites": [["Cs", "2e", 0.1798, 0.25, 0.2835], ["Pa", "2e", 0.3481, 0.25, 0.8026], ["Te", "2e", 0.6064, 0.25, 0.3825], ["Te", "2e", 0.6949, 0.25, 0.9904], ["Cl", "2e", 0.0597, 0.25, 0.6607]], "relaxed_in": "r²SCAN+rVV10", "starting_structure": "a calculated one from the Alexandria database"}, "values": {"sites": {"Cs": {"Vzz_1e21_V_per_m2": -5.75, "asymmetry": 0.2, "isotope": "133Cs", "quadrupole_coupling_size_MHz": 0.477, "highest_NQR_line_MHz": 0.102}, "Pa": {"Vzz_1e21_V_per_m2": null}, "Te1": {"Vzz_1e21_V_per_m2": -1.93, "asymmetry": 0.16}, "Te2": {"Vzz_1e21_V_per_m2": -2.5, "asymmetry": 0.21}, "Cl": {"Vzz_1e21_V_per_m2": 2.59, "asymmetry": 0.56, "Vzz_axis": "towards a neighbouring Pa", "isotope": "35Cl", "quadrupole_coupling_size_MHz": 5.12, "highest_NQR_line_MHz": 2.69}}}, "ground_state": {"method": "r²SCAN+rVV10", "program": "dft", "energy_above_hull_meV_per_atom": 22, "magnetic_order": "antiferromagnetic"}, "notes_on_the_results": {"notes": ["In 10²¹ V/m², Vzz comes out as −8.77 (asymmetry 0.91) at Pa. That isn't given as a value, since the f shell may be partly filled, and this calculation can't be relied on for which of its orbitals are filled.", "By Löwdin's projections, Cl's p orbital along the axis of Vzz holds 1.71 electrons, and the two across it 1.80 each on average. These counts move charge from anions to cations, so they compare only between sites with like neighbours, and to about 0.03 electron. In our tests an imbalance of under 0.2 electron followed the gradient poorly.", "Where the asymmetry is near 1, Vzz's sign and axis say little.", "The remaining notes are on the crystal's structure and ground state.", "The crystal's relaxation moved far from the starting structure.", "The ground state's moments on protactinium are the spins alone, without the orbital moments that spin–orbit coupling brings. The real moments on protactinium, and their order, may be quite different, or they may vanish."]}, "run_times": {"this_property": ["r²SCAN+rVV10 single point with electric field gradients (20 atoms, 48 k-points, spin-polarised): 9.2 min on 16 vCPUs (Intel Xeon).", "r²SCAN+rVV10 single point (20 atoms, 48 k-points, spin-polarised): 4.7 min on 16 vCPUs (AMD EPYC).", "Together these used 3.7 vCPU-hours."]}}